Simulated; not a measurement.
{"formula": "Cu5MgCl12", "space_group": "C2/m", "property": "electric field gradients and quadrupole couplings", "method": {"name": "r²SCAN+U+rVV10 (U = 3 eV on Cu)", "program": "dft", "known_error": "In our tests on 74 crystals, none a known magnet or with a U, 83 quadrupole couplings lay typically 10% from the measured ones, but small ones can be far off, and in four salts with nearly degenerate d orbitals Fe's Mössbauer splittings were mostly 1.6 to 3 times too large."}, "notes": ["The gradients are for atoms at rest. Vzz is the tensor's principal value of largest size. A coupling is the size of eQVzz/h, for the isotope's tabulated quadrupole moment Q (Stone, IAEA, INDC(NDS)-0833, 2021). A site's number counts its element's sites in the structure's order.", "The gradients are those of the magnetic state, whose order, uneven filling of the orbitals or slight distortion can give a site a gradient or an asymmetry that the structure's symmetry forbids. Where it makes a site's atoms differ, the largest is given. An NQR line leaves out the hyperfine field of that order, which would split it.", "The remaining notes are on the crystal's structure and ground state.", "In our tests on five chlorides and bromides, the gap in r²SCAN with a U was up to 1.5 eV too narrow.", "r²SCAN+U+rVV10 can choose the wrong magnetic order, or give one to a crystal that really has none."], "caution": "The crystal's structure or ground state is in some doubt; see the notes after the results.", "structure": {"cell": {"a": 6.601, "b": 10.027, "c": 11.81, "beta": 102.93}, "sites": [["Cu", "2a", 0, 0, 0], ["Cu", "4g", 0, 0.3329, 0], ["Cu", "4h", 0, 0.1678, 0.5], ["Mg", "2d", 0, 0.5, 0.5], ["Cl", "4i", 0.1009, 0, 0.3897], ["Cl", "4i", 0.3338, 0, 0.8815], ["Cl", "8j", 0.0816, 0.3249, 0.3774], ["Cl", "8j", 0.1678, 0.1666, 0.1174]], "relaxed_in": "r²SCAN+U+rVV10 (U = 3 eV on Cu)", "starting_structure": "a calculated one from the Alexandria database"}, "values": {"sites": {"Cu1": {"Vzz_1e21_V_per_m2": -13.7, "asymmetry": 0.06, "Vzz_axis": "at 90° to its shortest bond (to Cl)", "isotope": "63Cu", "quadrupole_coupling_size_MHz": 73.0, "highest_NQR_line_MHz": 36.5}, "Cu2": {"Vzz_1e21_V_per_m2": -14.3, "asymmetry": 0.06, "Vzz_axis": "at 90° to its shortest bond (to Cl)", "isotope": "63Cu", "quadrupole_coupling_size_MHz": 76.1, "highest_NQR_line_MHz": 38.1}, "Cu3": {"Vzz_1e21_V_per_m2": -14.9, "asymmetry": 0.02, "Vzz_axis": "at 88° to its shortest bond (to Cl)", "isotope": "63Cu", "quadrupole_coupling_size_MHz": 79.0, "highest_NQR_line_MHz": 39.5}, "Mg": {"Vzz_1e21_V_per_m2": 2.07, "asymmetry": 0.13, "isotope": "25Mg", "quadrupole_coupling_size_MHz": 9.98, "highest_NQR_line_MHz": 2.98}, "Cl1": {"Vzz_1e21_V_per_m2": -7.8, "asymmetry": 0.3, "isotope": "35Cl", "quadrupole_coupling_size_MHz": 15.4, "highest_NQR_line_MHz": 7.83}, "Cl2": {"Vzz_1e21_V_per_m2": -10.4, "asymmetry": 0.54, "isotope": "35Cl", "quadrupole_coupling_size_MHz": 20.6, "highest_NQR_line_MHz": 10.8}, "Cl3": {"Vzz_1e21_V_per_m2": 10.1, "asymmetry": 0.33, "isotope": "35Cl", "quadrupole_coupling_size_MHz": 19.9, "highest_NQR_line_MHz": 10.1}, "Cl4": {"Vzz_1e21_V_per_m2": -10.6, "asymmetry": 0.42, "isotope": "35Cl", "quadrupole_coupling_size_MHz": 20.8, "highest_NQR_line_MHz": 10.7}}}, "ground_state": {"method": "r²SCAN+U+rVV10", "program": "dft", "energy_above_hull_meV_per_atom": 13, "magnetic_order": "antiferromagnetic"}, "notes_on_the_results": {"notes": ["By Löwdin's projections, Cu1's d orbitals hold 9.43 electrons, and dxy + dx²−y² − (dxz + dyz)/2 − dz² is −0.53, with z along the axis of Vzz; Cu2's d orbitals hold 9.42 electrons, and dxy + dx²−y² − (dxz + dyz)/2 − dz² is −0.54, with z along the axis of Vzz; Cu3's d orbitals hold 9.42 electrons, and dxy + dx²−y² − (dxz + dyz)/2 − dz² is −0.54, with z along the axis of Vzz. These counts move charge from anions to cations, so they compare only between sites with like neighbours, and to about 0.03 electron. A positive imbalance makes Vzz more positive, but uneven p orbitals, which aren't counted, often outweigh it.", "The remaining notes are on the crystal's structure and ground state.", "The electrons with a U may settle in several states, and this is the lowest that a search found in this cell."]}, "run_times": {"this_property": ["r²SCAN+U+rVV10 single point with electric field gradients (36 atoms, 64 k-points, spin-polarised): 1.8 min on 16 vCPUs (Intel Xeon).", "r²SCAN+U+rVV10 single point (36 atoms, 64 k-points, spin-polarised): 3.3 min on 16 vCPUs (Intel Xeon).", "Together these used 81 vCPU-minutes."]}}